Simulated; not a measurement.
{"formula": "SiAs4Se8", "space_group": "F-43m", "property": "surface energy and band edges", "of": {"face": "(1 0 0)", "termination": "As2Se4, with Si at 1.29 Å beneath it as cut"}, "method": {"name": "r²SCAN+rVV10 on a slab, with HSE06 for the band edges that are marked so", "program": "dft", "known_error": "In our tests on ten faces, ionisation energies were on average 0.4 eV off in HSE06 and 0.8 in r²SCAN, and up to 1.1 and 1.7 too low (MgO), and seven faces' affinities 0.3 and 0.4 eV off on average, and up to 0.9 and 1.2; the surface energy is untested."}, "notes": ["The band edges are the crystal's own, and leave out the face's states in the gap.", "The cut breaks 6.7 As–Se (2.89 Å) bonds per nm², for the two new faces together.", "The slab is bare and stoichiometric. A learned potential (PET-OMat) chose its cut and starting positions, from which r²SCAN+rVV10 relaxed it, with its middle held. A reconstruction may have been missed."], "caution": "The crystal's structure or ground state is in some doubt; see the notes after the results.", "values": {"surface_energy_J_per_m2": 0.26, "ionisation_energy_eV": 5.31, "electron_affinity_eV": 4.62, "ionisation_energy_hse06_eV": 5.48, "electron_affinity_hse06_eV": 4.45, "gap_at_face_eV": 0.57, "filled_surface_states_above_valence_top_eV": 0.12, "tensile_surface_stress_averaged_over_directions_N_per_m": 0.7, "outer_atoms_move_out_from_slab_middle_A": {"As": -0.08, "Se": 0.01}}, "structure": {"cell": {"a": 10.911}, "sites": [["Si", "4a", 0, 0, 0], ["As", "16e", 0.3853, 0.3853, 0.3853], ["Se", "16e", 0.1207, 0.1207, 0.1207], ["Se", "16e", 0.6193, 0.6193, 0.6193]], "relaxed_in": "r²SCAN+rVV10", "starting_structure": "a calculated one from the Open Quantum Materials Database", "slab": {"atoms": 39, "thickness_A": 16.4, "surface_cell": {"a": 7.72, "b": 7.72, "gamma": 90.0}}}, "ground_state": {"method": "r²SCAN+rVV10", "program": "dft", "energy_above_hull_meV_per_atom": 49, "magnetic_order": "none"}, "notes_on_the_results": {"notes": ["The remaining notes are on the crystal's structure and ground state.", "At its size, the gap in r²SCAN+rVV10 is typically 20 to 40% too narrow, by our tests, and can be under half the real one."]}, "run_times": {"this_property": ["The learned potential PET-OMat, first guess at the structure, which DFT may not use (13 atoms): 7 s on 4 vCPUs (AMD EPYC).", "The learned potential PET-OMat, screening and relaxations of candidate slabs, 3 runs (at most 128 atoms): from 52 s (1 face) to 2.9 min (7 faces) on 16 vCPUs, summing to 6.4 min.", "r²SCAN+rVV10 relaxation in a fixed cell (26 atoms, 9 k-points, cell with vacuum, 6 steps): 41 s on 4 vCPUs (Intel Xeon 6975P-C).", "r²SCAN+rVV10 relaxation in a fixed cell, 4 runs (9 k-points, cell with vacuum): from 24 s (39 atoms, 5 steps) to 3.3 min (78 atoms, 7 steps) on 16 vCPUs (AMD EPYC), summing to 6.4 min.", "r²SCAN+rVV10 single point, 6 runs: from 24 s (26 atoms, 9 k-points, cell with vacuum) to 4.6 min (52 atoms, 16 k-points, cell with vacuum) on 4 vCPUs, summing to 9.5 min.", "r²SCAN+rVV10 single point, 5 runs (cell with vacuum): from 23 s (39 atoms, 16 k-points) to 99 s (78 atoms, 16 k-points) on 16 vCPUs (AMD EPYC), summing to 5.0 min.", "r²SCAN+rVV10 single point with band energies, 2 runs (16 k-points, cell with vacuum): 31 s (39 atoms, bands at 10 k-points) and 4.5 min (78 atoms, bands at 15 k-points) on 16 vCPUs (AMD EPYC).", "r²SCAN+rVV10 single point with band energies (13 atoms, 4×4×4 k-mesh, bands at 1 k-point): 12 s on 4 vCPUs (AMD EPYC).", "HSE06 single point (13 atoms, 4×4×4 k-mesh): 27 s on 16 vCPUs (AMD EPYC).", "HSE06 single point, 2 runs (9 k-points, cell with vacuum): 40 s (26 atoms) and 9.8 min (52 atoms) on 16 vCPUs (AMD EPYC).", "Together these used 9.7 vCPU-hours.", "These runs were for 3 cuts of its faces together."]}}